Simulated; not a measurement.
{"material": "GaN with Sc on 33.3% of the cation sites, with the dopants in quasi-random arrangement 2, stress-free", "wanted": "its permittivity, stiffness and piezoelectric constants", "series": ["GaN with 16 Sc on cation sites, in a cell of 48 formula units, stress-free: the dopants' arrangement changes", "GaN with n Sc on cation sites, in a cell of 48 formula units, with the dopants in quasi-random arrangement 2, stress-free: the number n changes"], "method": "Plane-wave PAW DFT in our DFT code, at 0 K, in a neutral periodic cell of 48 formula units, Ga32Sc16N48, with a smooth cutoff centred at 570 eV (510 in HSE06). Structures were searched with the learned potential PET-MAD, and relaxed on the forces of r²SCAN+rVV10. The cations are in one fixed quasi-random arrangement. The cell's a and c are relaxed, and it keeps its hexagonal shape. Values in r²SCAN, PBEsol, LDA and HSE06 are each relaxed again in that functional, on its own lattice. Gaps are between the last filled and the first empty level on four k-points that include Γ, after a search for lower electronic states. Optical permittivities and Born charges are by perturbation theory, on k-points that our DFT code refines. The ions' harmonic response, the stiffness and the Berry phases are by finite differences on a shifted 2×2×2 k-mesh, and in HSE06 on those four points.", "definitions": "Permittivities are relative and at fixed strain, stiffnesses are at fixed field, and piezoelectric constants are the proper ones. All are those of one domain, with no part from moving walls, hopping defects or a change of phase. Axis 3 is c, from a cation to the anion that it bonds along c, and the tensors are averaged about it. d33f = e33/C33 and e31f = e31 − e33·C13/C33 are a clamped film's, kt² = e33²/(e33² + ε₀·ε33·C33), and the sound speed is the longitudinal one at open circuit. The effective polar frequency is that at which one vibration with all the Born charges' strength would give the ions' part of the permittivity. The shifts are means along axis 3, for a field or a strain along it, and linearity is tested only there. Coordinations are Hoppe's effective ones.", "known_errors": ["Mean errors of r²SCAN+rVV10 against measurements at room temperature, with marks that were set beforehand: undoped wurtzites' stiffness, 5% on 15 values (mark 10%); undoped wurtzites' piezoelectric constants, 17% on 6 values (mark 20%); undoped wurtzites' static permittivity, 8% on 5 values (mark 15%); d33 in wurtzite alloys other than AlScN, 57% on 4 values (mark 30%), which misses; their gain in d33, 37% on 6 changes with doping (mark 50%); wurtzites' optical permittivity, 12% on 11 values (mark 10%) and 37% on 5 changes with doping (mark 50%), which misses.", "For GaN alone, the sizes were off by these amounts: static permittivity +0 to +1% (2 values); stiffness −2 to +5% (5 values); optical permittivity +1% (1 value).", "Most alloys' measured values are films' or resonators', and laboratories differ by up to about half, so that error may not all be the method's. Strained films, GaN's piezoelectric constants and hosts other than AlN, GaN and ZnO weren't checked against measurements.", "Against denser k-meshes, in three alloys, the semilocal permittivities, stiffnesses and e33 moved by 0.2% at most, and the shears' e by under 2%.", "In 8 polar cells VASP, along our DFT code's patterns of shifts, differed on average by 12.6% in the ions' part of ε33, 1.2% in e33 and 0.3% in C33.", "In 12 nitride alloys, the standard deviation between two or three quasi-random arrangements was 0 to 8% in e33, 1 to 12% in d33f and 0 to 5% in ε33."], "phases": {"wurtzite": {"static_permittivity_33": {"r²SCAN+rVV10": 13.29, "r²SCAN": 13.32, "PBEsol": 14.05, "LDA": 13.71, "HSE06": 12.84}, "static_permittivity_11": {"r²SCAN+rVV10": 10.67, "r²SCAN": 10.74, "PBEsol": 11.28, "LDA": 10.97, "HSE06": 10.3}, "optical_permittivity_33": {"r²SCAN+rVV10": 5.92, "r²SCAN": 5.9, "PBEsol": 6.46, "LDA": 6.36, "HSE06": 5.51}, "optical_permittivity_11": {"r²SCAN+rVV10": 5.76, "r²SCAN": 5.74, "PBEsol": 6.25, "LDA": 6.16, "HSE06": 5.37}, "e33_C_per_m2": {"r²SCAN+rVV10": 1.84, "r²SCAN": 1.72, "PBEsol": 1.8, "LDA": 1.93, "HSE06": 1.74}, "e31_C_per_m2": {"r²SCAN+rVV10": -0.55, "r²SCAN": -0.51, "PBEsol": -0.53, "LDA": -0.57, "HSE06": -0.51}, "e15_C_per_m2": {"r²SCAN+rVV10": -0.25, "r²SCAN": -0.23, "PBEsol": -0.25, "LDA": -0.27, "HSE06": -0.23}, "d33_pm_per_V": {"r²SCAN+rVV10": 13.4, "r²SCAN": 12.1, "PBEsol": 14.0, "LDA": 14.8, "HSE06": 12.0}, "d31_pm_per_V": {"r²SCAN+rVV10": -5.1, "r²SCAN": -4.6, "PBEsol": -5.3, "LDA": -5.6, "HSE06": -4.5}, "d15_pm_per_V": {"r²SCAN+rVV10": -3.2, "r²SCAN": -2.9, "PBEsol": -3.3, "LDA": -3.5, "HSE06": -2.8}, "d33f_pm_per_V": {"r²SCAN+rVV10": 7.95, "r²SCAN": 7.39, "PBEsol": 8.22, "LDA": 8.45, "HSE06": 7.36}, "e31f_C_per_m2": {"r²SCAN+rVV10": -1.53, "r²SCAN": -1.39, "PBEsol": -1.51, "LDA": -1.66, "HSE06": -1.4}, "thickness_coupling_kt2_percent": {"r²SCAN+rVV10": 11.0, "r²SCAN": 9.7, "PBEsol": 10.6, "LDA": 11.8, "HSE06": 10.1}, "C33_GPa": {"r²SCAN+rVV10": 231, "r²SCAN": 233, "PBEsol": 219, "LDA": 228, "HSE06": 236}, "C11_GPa": {"r²SCAN+rVV10": 289, "r²SCAN": 287, "PBEsol": 275, "LDA": 291, "HSE06": 294}, "C12_GPa": {"r²SCAN+rVV10": 144, "r²SCAN": 139, "PBEsol": 137, "LDA": 148, "HSE06": 140}, "C13_GPa": {"r²SCAN+rVV10": 124, "r²SCAN": 120, "PBEsol": 119, "LDA": 129, "HSE06": 121}, "C44_GPa": {"r²SCAN+rVV10": 80, "r²SCAN": 80, "PBEsol": 75, "LDA": 78, "HSE06": 83}, "sound_speed_along_c_km_per_s": {"r²SCAN+rVV10": 7.11, "r²SCAN": 7.12, "PBEsol": 6.92, "LDA": 7.01, "HSE06": 7.18}, "gap_eV": {"r²SCAN+rVV10": 2.9, "r²SCAN": 2.91, "PBEsol": 2.46, "LDA": 2.66, "HSE06": 3.69}, "lattice_constants_A": {"r²SCAN+rVV10": [3.301, 5.179], "r²SCAN": [3.307, 5.197], "PBEsol": [3.301, 5.181], "LDA": [3.272, 5.13], "HSE06": [3.306, 5.192]}, "what_explains_them_in_r²SCAN+rVV10": {"c_over_a": 1.569, "mean_u": 0.3873, "least_and_most_buckling_of_a_column_A": [0.45, 0.65], "volume_per_cation_site_A3": 24.44, "density_g_per_cm3": 5.128, "by_element": {"Ga": {"coordination": 4.0, "bond_A": 1.959, "bader_charge_e": 1.64, "born_charge_11_33_e": [2.71, 2.8], "shift_against_N_pm_per_MV_per_cm": 0.27, "shift_against_N_pm_per_percent_of_strain": 0.84}, "Sc": {"coordination": 4.0, "bond_A": 2.078, "bader_charge_e": 1.89, "born_charge_11_33_e": [3.05, 3.31], "shift_against_N_pm_per_MV_per_cm": 0.44, "shift_against_N_pm_per_percent_of_strain": 2.34}, "N": {"coordination": 3.9, "bond_A": 1.991, "bader_charge_e": -1.73, "born_charge_11_33_e": [-2.82, -2.97]}}, "largest_shear_stress_that_the_held_shape_leaves_GPa": 0.5, "effective_polar_frequency_11_33_per_cm": [540, 464], "ions'_part_of_the_permittivity_33": {"linear": 7.37, "between fields of ±1 MV/cm": 7.38}, "with_the_ions_clamped": {"e33_C_per_m2": -0.86, "C33_GPa": 360}, "ions'_part_of_e33_C_per_m2": {"linear": 2.7, "between strains of ±0.5%": 2.7}}}}, "changes": {"from": "GaN with Sc on 33.3% of the cation sites, stress-free", "the wurtzite phase's static permittivity along c": {"r²SCAN+rVV10": 0.14, "r²SCAN": 0.13, "PBEsol": 0.16, "LDA": 0.18, "HSE06": 0.12, "methods_agree_on_the_sign": "yes"}, "the wurtzite phase's e33, in C/m²": {"r²SCAN+rVV10": 0.09, "r²SCAN": 0.08, "PBEsol": 0.09, "LDA": 0.11, "HSE06": 0.08, "methods_agree_on_the_sign": "yes"}, "the wurtzite phase's d33 with its plane clamped, in pm/V": {"r²SCAN+rVV10": 0.47, "r²SCAN": 0.45, "PBEsol": 0.53, "LDA": 0.58, "HSE06": 0.44, "methods_agree_on_the_sign": "yes"}, "the wurtzite phase's thickness coupling kt², in %": {"r²SCAN+rVV10": 0.9, "r²SCAN": 0.8, "PBEsol": 1.0, "LDA": 1.1, "HSE06": 0.8, "methods_agree_on_the_sign": "yes"}, "the wurtzite phase's C33, in GPa": {"r²SCAN+rVV10": -3, "r²SCAN": -3, "PBEsol": -3, "LDA": -4, "HSE06": -3, "methods_agree_on_the_sign": "yes"}}, "r²SCAN+rVV10_structure_of_the_wurtzite_phase": {"cell_A": [[9.904, 0.0, 0.0], [0.0, 11.436, 0.0], [0.0, 0.0, 10.358]], "fractional_positions": {"Ga": "0.0018 0.0012 0.0001; 0.1570 0.2507 0.0017; 0.0039 0.1660 0.2516; 0.1627 0.4213 0.2557; 0.9981 0.9991 0.5028; 0.1636 0.2537 0.5027; 0.0059 0.1659 0.7518; 0.1637 0.4147 0.7482; 0.1600 0.7540 0.0003; 0.0024 0.6657 0.2528; 0.1646 0.9130 0.2535; 0.9987 0.5019 0.5054; 0.1599 0.7474 0.5019; 0.0049 0.6715 0.7507; 0.1612 0.9162 0.7497; 0.4955 0.2553 0.5110; 0.3221 0.1701 0.7551; 0.4947 0.4182 0.7486; 0.3220 0.6660 0.2539; 0.4995 0.9151 0.2574; 0.3265 0.4998 0.5063; 0.3274 0.6694 0.7491; 0.6701 0.9982 0.9989; 0.8385 0.2396 0.0003; 0.6754 0.9987 0.5045; 0.8420 0.2505 0.5043; 0.8403 0.4114 0.7525; 0.8380 0.7520 0.9999; 0.6749 0.6637 0.2586; 0.6725 0.4935 0.5082; 0.8423 0.7522 0.5019; 0.8432 0.9165 0.7548", "Sc": "0.0003 0.5006 0.9938; 0.3276 0.9957 0.9979; 0.5017 0.2490 0.9864; 0.3277 0.1711 0.2440; 0.4961 0.4227 0.2538; 0.3266 0.0054 0.4956; 0.3249 0.5040 0.9929; 0.5039 0.7523 0.0077; 0.4981 0.7444 0.4817; 0.4996 0.9147 0.7412; 0.6652 0.1626 0.2551; 0.8381 0.4144 0.2491; 0.6746 0.1665 0.7368; 0.6710 0.5020 0.9913; 0.8384 0.9149 0.2423; 0.6727 0.6669 0.7362", "N": "0.0143 0.0054 0.1883; 0.1544 0.2608 0.1902; 0.0029 0.1645 0.4416; 0.1621 0.4175 0.4466; 0.0018 0.0026 0.6918; 0.1640 0.2521 0.6907; 0.0017 0.1622 0.9400; 0.1627 0.4068 0.9336; 0.0072 0.5060 0.1943; 0.1630 0.7516 0.1907; 0.9993 0.6646 0.4422; 0.1544 0.9096 0.4414; 0.0003 0.5041 0.6967; 0.1663 0.7521 0.6896; 0.9998 0.6756 0.9377; 0.1536 0.9126 0.9370; 0.3324 0.9905 0.2040; 0.5013 0.2535 0.1869; 0.3319 0.1815 0.4445; 0.4994 0.4205 0.4572; 0.3218 0.0066 0.6984; 0.4872 0.2522 0.7029; 0.3184 0.1690 0.9464; 0.4973 0.4222 0.9371; 0.3213 0.5055 0.1940; 0.4999 0.7456 0.2184; 0.3156 0.6597 0.4412; 0.5085 0.9247 0.4489; 0.3277 0.5018 0.6965; 0.4906 0.7415 0.6839; 0.3244 0.6794 0.9382; 0.5075 0.9206 0.9412; 0.6582 0.9917 0.1890; 0.8404 0.2394 0.1896; 0.6677 0.1703 0.4633; 0.8370 0.4141 0.4505; 0.6812 0.9911 0.6909; 0.8522 0.2531 0.6906; 0.6788 0.1584 0.9394; 0.8355 0.4014 0.9422; 0.6680 0.5066 0.1925; 0.8365 0.7401 0.1904; 0.6832 0.6586 0.4514; 0.8360 0.9171 0.4430; 0.6702 0.4862 0.6984; 0.8497 0.7571 0.6889; 0.6771 0.6755 0.9361; 0.8372 0.9175 0.9475"}}, "run_times": ["one phase's search with PET-MAD, and its r²SCAN+rVV10 relaxations in our DFT code, 2 runs (96 atoms): 166 to 202 s each on 8 vCPUs (AMD EPYC).", "r²SCAN+rVV10 relaxations and responses to fields and strains, for 1 phase, in our DFT code (96 atoms): 133 s on one H200.", "the phases relaxed again in r²SCAN, in our DFT code, with steps from PET-MAD (96 atoms): 70 s on 8 vCPUs (AMD EPYC).", "r²SCAN relaxations and responses to fields and strains, for 1 phase, in our DFT code (96 atoms): 82 s on one H200.", "the phases relaxed again in PBEsol, in our DFT code, with steps from PET-MAD (96 atoms): 49 s on 8 vCPUs (AMD EPYC).", "PBEsol relaxations and responses to fields and strains, for 1 phase, in our DFT code (96 atoms): 64 s on one H200.", "the phases relaxed again in LDA, in our DFT code, with steps from PET-MAD (96 atoms): 43 s on 8 vCPUs (AMD EPYC).", "LDA relaxations and responses to fields and strains, for 1 phase, in our DFT code (96 atoms): 60 s on one H200.", "HSE06 relaxations and responses to fields and strains, for 1 phase, in our DFT code (96 atoms): 215 s on one H200."]}